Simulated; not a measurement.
{"formula": "BaCa2Zn2", "space_group": "P2_1/m", "property": "electric field gradients and quadrupole couplings", "method": {"name": "r²SCAN", "program": "dft", "known_error": "In our tests on 74 crystals, none a known magnet or with a U, 83 quadrupole couplings lay typically 10% from the measured ones, but small ones can be far off, and in four salts with nearly degenerate d orbitals Fe's Mössbauer splittings were mostly 1.6 to 3 times too large."}, "notes": ["The gradients are for atoms at rest. Vzz is the tensor's principal value of largest size. A coupling is the size of eQVzz/h, for the isotope's tabulated quadrupole moment Q (Stone, IAEA, INDC(NDS)-0833, 2021). A site's number counts its element's sites in the structure's order.", "The gradients are those of the magnetic state, whose order, uneven filling of the orbitals or slight distortion can give a site a gradient or an asymmetry that the structure's symmetry forbids. Where it makes a site's atoms differ, the largest is given. An NQR line leaves out the hyperfine field of that order, which would split it.", "The remaining notes are on the crystal's structure and ground state.", "r²SCAN can give a metal moments that are too large, or that the real one lacks, and can choose the wrong order."], "caution": "Some of these results are doubtful; see the notes after them.", "values": {"sites": {"Ba": {"Vzz_1e21_V_per_m2": -3.41, "asymmetry": 0.19, "isotope": "137Ba", "quadrupole_coupling_size_MHz": 19.4, "highest_NQR_line_MHz": 9.77}, "Ca1": {"Vzz_1e21_V_per_m2": -1.12, "asymmetry": 0.22, "isotope": "43Ca", "quadrupole_coupling_size_MHz": 1.1, "highest_NQR_line_MHz": 0.235}, "Ca2": {"Vzz_1e21_V_per_m2": 0.59, "asymmetry": 0.4, "isotope": "43Ca", "quadrupole_coupling_size_MHz": 0.582, "highest_NQR_line_MHz": 0.123}, "Zn1": {"Vzz_1e21_V_per_m2": 3.62, "asymmetry": 0.16, "Vzz_axis": "along b", "isotope": "67Zn", "quadrupole_coupling_size_MHz": 10.7, "highest_NQR_line_MHz": 3.19}, "Zn2": {"Vzz_1e21_V_per_m2": -5.29, "asymmetry": 0.36, "Vzz_axis": "along b", "isotope": "67Zn", "quadrupole_coupling_size_MHz": 15.6, "highest_NQR_line_MHz": 4.56}}}, "structure": {"cell": {"a": 5.494, "b": 4.654, "c": 13.292, "beta": 98.07}, "sites": [["Ba", "2e", 0.178, 0.25, 0.2449], ["Ca", "2e", 0.3656, 0.25, 0.8964], ["Ca", "2e", 0.752, 0.25, 0.5027], ["Zn", "2e", 0.3011, 0.25, 0.6536], ["Zn", "2e", 0.9074, 0.25, 0.9953]], "relaxed_in": "r²SCAN", "starting_structure": "a calculated one from the Alexandria database"}, "ground_state": {"method": "r²SCAN", "program": "dft", "energy_above_hull_meV_per_atom": 75, "magnetic_order": "antiferromagnetic"}, "notes_on_the_results": {"notes": ["At Ba, Ca1 and Ca2, a coarser mesh of k-points may change the gradient by up to a quarter, or by 0.04 × 10²¹ V/m² where it is small.", "The remaining notes are on the crystal's structure and ground state.", "Another structure of this formula, one from Alexandria in space group Cmmm, lies 51 meV per atom below the crystal."]}, "run_times": {"this_property": ["r²SCAN single point with electric field gradients, with its SCF unconverged, 3 runs (20 atoms, spin-polarised): from 13 min (144 k-points) to 54 min (280 k-points) on 16 vCPUs (Intel Xeon), summing to 86 min.", "r²SCAN single point with electric field gradients (20 atoms, 280 k-points, spin-polarised): 47 min on 32 vCPUs (Intel Xeon).", "r²SCAN single point with electric field gradients (20 atoms, 144 k-points, spin-polarised): 8.5 min on 16 vCPUs (Intel Xeon).", "Together these used 50 vCPU-hours."]}}